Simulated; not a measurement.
{"formula": "Na2Ta4O11", "space_group": "R-3c", "property": "the gap and the moments in HISS, a hybrid with two range separations", "method": {"name": "a middle-range hybrid, starting from the crystal as relaxed in r²SCAN", "program": "dft", "run_in": "HISS", "in_general": "HISS has exact exchange only at middle range (Lucero et al., 2012). Spin–orbit coupling and zero-point motion are left out. Allowing for those, in our tests it usually beat HSE06 in main-group semiconductors above 1.5 eV (tetrahedral ones mostly within 0.3), copper and silver halides, and wide-gap ionic crystals, though there it stays too narrow. Narrower gaps were too wide, and transition-metal oxides' by up to 3 eV. The DFT code gives the levels and the moments, and our own scripts find the band edges among them.", "caveats": ["The authors of HISS fitted its three parameters partly to the band gaps of a small set of solids, and this crystal may have been among them."]}, "notes": ["The DFT code calculated the crystal as relaxed in r²SCAN, with no atom moved, in HISS, which has exact exchange only at middle range, on PBE: at most 36%, where two electrons are 0.8 Å apart, and none where they meet or are far apart."], "structure": {"cell": {"a": 6.212, "c": 36.685}, "sites": [["Na", "12c", 0, 0, 0.1655], ["Ta", "6b", 0, 0, 0], ["Ta", "18e", 0.3633, 0, 0.25], ["O", "12c", 0, 0, 0.0939], ["O", "18e", 0.752, 0, 0.25], ["O", "36f", 0.0319, 0.2775, 0.5307]], "relaxed_in": "r²SCAN", "starting_structure": "a measured one from the Crystallography Open Database"}, "values": {"band_gap_by_HISS_in_eV": 5.84, "excess_of_the_least_direct_gap_over_the_band_gap_by_HISS_in_eV": 0.14}, "notes_on_the_results": {"notes": ["Band gap (HISS): 5.84 eV, indirect, from Γ to the zone-boundary point k = (0, 0.5, 1). The least direct gap is 5.99 eV, at the zone-boundary point k = (0, 0.5, 1). r²SCAN's own gap is 4.01 eV, and its least direct gap is 4.12 eV. Here k is in the reciprocal axes of the conventional cell."]}, "run_times": {"this_calculation": ["HISS single point with band energies (34 atoms, 16 k-points, bands at 2 k-points): 81 s on 16 vCPUs (AMD EPYC)."]}}